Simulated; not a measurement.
{"fragment": "NH3", "formula": "H3N", "covered_by": "O*, 10 in the cell, or 9.7 a nm²", "face": "Ir(111)", "about": "Part of a network of reactions for the thermal atomic layer deposition of Ir on itself. The slab was cut from the crystal at rev-vdW-DF2's lattice (a = 3.859 Å), and is 11.1 Å thick, with its lowest 67% of atoms held. In rev-vdW-DF2's tests of this slab with Cl, CO and an adatom, a finer k-mesh than the energies' moved an energy of adsorption by up to 0.02 eV (1.0%), a wider cell (where the site was the same) by 0.05 eV (2.3%), and more held layers by 0.06 eV (2.9%), where the percentages are of those energies' mean size.", "method": "Plane-wave PAW DFT in our DFT code. rev-vdW-DF2 made the structures and vibrations, from starts that learned potentials proposed, and r²SCAN+rVV10, optB88-vdW and RPBE are single points on those structures. optB88-vdW is close kin to rev-vdW-DF2, so their agreement shows little. RPBE has no dispersion, so it binds large fragments too weakly, to the slab and to each other. A star marks what is adsorbed. Energies are electronic, with no zero-point energy unless they say so. PET-MAD ran with D3 dispersion. The slab is Ir96, with its lowest 64 atoms held, in a cell of 1.03 nm² by 27.5 Å, with a dipole correction. Its k-mesh is 2×2 shifted for structures and 3×3 shifted for energies, which are extrapolated from a Gaussian smearing of 0.2 eV. Each energy had a search for lower electronic states. rev-vdW-DF2's also tested for a magnet, and the other methods have spin only where it found one. In a bond or a structure the slab's atoms are marked (s) and the layer's (l), and z is from the slab's highest atom under the layer alone. Atoms count as bonded within 1.22 times the sum of their covalent radii plus 0.1 Å, and hollows of different stacking aren't told apart. Wavenumbers are with the slab held still, so by the reduced mass the stretch of a bond to one of its atoms is too low, by up to about half where that atom is much the lighter. The layer is held still too, so the stretch of a heavy atom's bond to one of its light atoms can be several times too low. The layer's copies are spectators, and whatever the equation names is added to them. Every structure has that same count, which stay whole on the slab but are arranged anew, and its energy is taken against the layer alone, as its own search arranged it, which needn't be the lowest way. What is added can squeeze the spectators into the rest of a small cell, which can cost more than on a wide face at this coverage. Only a metal atom that is added, bare or in a complex, may bond to spectators, and not if one of its ligands is their like. Any other bond to one counts as another species, and so as another step. Whether such a layer would form, or last at a process's temperature, isn't tested here.", "the_layer_alone_in_rev-vdW-DF2": {"copies_by_their_bonds": {"O to 3 Ir": 10}}, "known_errors": ["Against 9 binding energies of H, O and small molecules on Ru, Rh and Ir, derived from measurements, the mean absolute error was 0.33 eV (29% of the mean size) in rev-vdW-DF2, 0.49 (43%) in r²SCAN+rVV10, 0.33 (29%) in optB88-vdW and 0.29 (25%) in RPBE. In rev-vdW-DF2, all of them were too strong. RPBE's error is mostly that of NH₃ and two alkanes, which it binds too weakly or not at all. In rev-vdW-DF2, 7 differences between them of over 0.2 eV (0.61 on average) were 25% off, and 100% had the right sign. So rev-vdW-DF2 missed our pass mark (0.2 eV and 25%, with differences under 50% off and 85% right in sign). Trends between faces are barely tested. No measured case had a halogen, a precursor or a large ligand, or was on Mo or a compound.", "That check is of clean faces. Among spectators only two values were checked, water's binding among O on Ru and CO's barrier to burning among O on Rh (with 0.44 of a layer, against the measured 0.5), and the mean absolute error was 0.18 eV (20% of the mean size) in rev-vdW-DF2, 0.33 (37%) in r²SCAN+rVV10, 0.18 (21%) in optB88-vdW and 0.27 (30%) in RPBE. These are too few for a pass.", "A lower arrangement may exist. A fragment that is no step's reactant has seldom had such a start.", "Of 161 random states and tops on covered faces, a search twice as long from another seed found one lower by over 0.1 eV for 29 (18%), by 1.12 eV at most, and only a higher one for 25. It found one for 1 of the 2 that had none.", "In 14 random cases with no spin in the narrower cells, VASP's r²SCAN+rVV10 gave the saddles' heights over their two ends within 0.008 eV of this program's on average (1.0% of their mean size), and 0.04 eV at worst."], "search": "The learned potential PET-MAD relaxed 72 starts, and then 32 changes to the lowest. Another learned potential relaxed the lowest again. DFT relaxed 3 of the proposed structures.", "reaction": "NH3(g) → NH3*", "its_energy_eV": {"covered": {"rev-vdW-DF2": -1.19, "r²SCAN+rVV10": -1.41, "optB88-vdW": -1.17, "RPBE": -0.53, "range": "0.88 eV, 82% of their mean size (0.24 eV without RPBE)", "signs": "agree"}, "clean": {"rev-vdW-DF2": -1.3, "r²SCAN+rVV10": -1.48, "optB88-vdW": -1.28, "RPBE": -0.74}}, "rise_from_the_clean_face_eV": {"rev-vdW-DF2": 0.12, "r²SCAN+rVV10": 0.06, "optB88-vdW": 0.1, "RPBE": 0.21, "range": "0.15 eV, 122% of their mean size (0.06 eV without RPBE)", "signs": "agree"}, "in_rev-vdW-DF2": {"bonded": "N to 1 Ir", "bonded_on_the_clean_face": "N to 1 Ir", "bonds_to_the_slab_Å": {"N1–Ir(s)": [2.15]}, "own_bonds_Å": {"N1–H2": 1.03, "N1–H3": 1.03, "N1–H4": 1.03}, "bader_charge_e": 0.28, "bader_charges_e": {"N1": -0.98, "H2": 0.42, "H3": 0.42, "H4": 0.42}, "work_function_eV": {"the_layer_alone": 6.36, "with_it": 5.43}, "wavenumbers_cm-1": "153 160 208 393 751 754 1236 1588 1590 3287 3394 3396", "to_the_nearest_spectators_Å": ["H3–O(l) 2.37", "H4–O(l) 2.38", "H2–O(l) 2.39"], "structure_Å": "N1 0.00 0.00 2.08; H2 0.84 0.49 2.42; H3 -0.83 0.48 2.44; H4 0.01 -0.97 2.43; Ir(s) -0.02 0.00 -0.07; O(l) -2.58 1.59 1.28; O(l) 0.05 -3.05 1.27; O(l) 2.61 1.53 1.21"}, "run_times": ["a search for a fragment's layers with the learned potential PET-MAD (114 atoms): 1,346 s on 16 vCPUs (AMD EPYC).", "anneals by molecular dynamics, and relaxations with a learned potential, and not DFT (106 atoms): 139 s on one shared H100.", "relaxations with a learned potential, and not DFT, 2 runs (106 to 110 atoms): 1 s each on one shared H100.", "rev-vdW-DF2 relaxation of a slab in our DFT code, 8 runs (106 to 110 atoms): 68 to 256 s each on 16 vCPUs (AMD EPYC, Intel Xeon).", "rev-vdW-DF2 single point on a slab in our DFT code, with a search for lower electronic states, 3 runs (106 to 110 atoms): 48 to 700 s each on 16 vCPUs (AMD EPYC).", "a search for a fragment's poses with the learned potential PET-MAD (100 atoms): 77 s on 16 vCPUs (AMD EPYC).", "a search for a fragment's poses among spectators with the learned potential PET-MAD (110 atoms): 459 s on 16 vCPUs (Intel Xeon).", "r²SCAN+rVV10 single point on a slab in our DFT code, with a search for lower electronic states, 2 runs (106 to 110 atoms): 225 to 232 s each on 16 vCPUs (AMD EPYC).", "optB88-vdW single point on a slab in our DFT code, with a search for lower electronic states, 2 runs (106 to 110 atoms): 71 to 130 s each on 16 vCPUs (AMD EPYC, Intel Xeon).", "RPBE single point on a slab in our DFT code, with a search for lower electronic states, 2 runs (106 to 110 atoms): 48 to 108 s each on 16 vCPUs (AMD EPYC, Intel Xeon).", "rev-vdW-DF2 force constants of an adsorbate by finite differences in our DFT code (110 atoms): 978 s on 16 vCPUs (Intel Xeon)."]}